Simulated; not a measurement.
{"formula": "ScPd4Au5", "space_group": "P-1", "property": "Bader charges", "method": {"name": "r²SCAN, with Bader's analysis of the density", "program": "our DFT code", "known_error": "In our tests on over 100 crystals, our DFT code's and VASP's mean charges of an element differed by 0.01 e in the median, and by about 0.3 e at most, in perchlorates, where our DFT code's match a calculation with all the electrons."}, "notes": ["Sites are numbered by element in the order of the structure's list, and are given only where an element's atoms differ by 0.05 e or more.", "A Bader charge is not an oxidation state: in a salt it's usually smaller, and in an alloy it also counts how the atoms share the space.", "Our own script averages the atoms' charges, and gives any maximum of the density on a bond between two like atoms of a non-metal or metalloid to those atoms.", "Electrons between the atoms, as in an electride, count as an atom's unless the density has a maximum there.", "The values leave out spin–orbit coupling."], "structure": {"cell": {"a": 4.88, "b": 5.715, "c": 6.449, "alpha": 76.22, "beta": 74.9, "gamma": 75.72}, "sites": [["Sc", "1a", 0, 0, 0], ["Pd", "2i", 0.1965, 0.2948, 0.6073], ["Pd", "2i", 0.3966, 0.1012, 0.2004], ["Au", "1c", 0, 0.5, 0], ["Au", "2i", 0.2033, 0.8012, 0.5967], ["Au", "2i", 0.399, 0.6056, 0.1993]], "relaxed_in": "r²SCAN", "starting_structure": "a calculated one from the Alexandria database"}, "values": {"mean_charges_e": {"Sc": 1.71, "Pd": -0.13, "Au": -0.24}, "charges_of_unlike_sites_e": {"Pd1": -0.07, "Pd2": -0.18, "Au1": -0.28, "Au2": -0.24, "Au3": -0.22}, "mean_basin_volumes_Å3": {"Sc": 9.9, "Pd": 16.2, "Au": 18.1}}, "ground_state": {"method": "r²SCAN", "program": "our DFT code", "energy_above_hull_meV_per_atom": 15, "magnetic_order": "none"}, "run_times": {"this_property": ["Our DFT code, r²SCAN single point with Bader charges (10 atoms, 560 k-points): 24 s on 16 vCPUs (AMD EPYC)."]}}